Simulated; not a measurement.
{"formula": "Zr3Mn4Ge4", "space_group": "Immm", "property": "magnetic moments under pressure", "method": {"name": "r²SCAN, from cells of slightly less and more volume with the shape and atoms relaxed, at 0 K", "program": "dft", "known_error": "In our tests of r²SCAN on three strongly magnetic metals, the net moment's fall with pressure was within 12% of the measured one in two of them, but three times too small in YFe₂, and in 29 crystals whose d ln m/d ln V was 1 or more, another meta-GGA found no magnetic order in half, and typically differed by a factor of two in the rest."}, "notes": ["r²SCAN can give V, Cr or Mn moments that are too large, or that the real metal lacks, and may then make it far too soft. In one test, on ten metals in which a third or more of the atoms were of those elements and had at least 1 μB, three bulk moduli were 24 to 43% below the measured ones, and the rest within 18%.", "The remaining notes are on the crystal's structure and ground state.", "r²SCAN can give a metal moments that are too large, or that the real one lacks, and can choose the wrong order.", "r²SCAN's large moments on Mn made several metals' volumes over 5% too large in our tests."], "values": {"log_moment_slope_with_log_volume": 1.12, "hydrostatic_bulk_modulus_GPa": 110}, "structure": {"cell": {"a": 3.92, "b": 6.999, "c": 13.369}, "sites": [["Zr", "2a", 0, 0, 0], ["Zr", "4j", 0.5, 0, 0.3779], ["Mn", "8l", 0, 0.3043, 0.3252], ["Ge", "4h", 0, 0.1953, 0.5], ["Ge", "4i", 0, 0, 0.2196]], "relaxed_in": "r²SCAN", "starting_structure": "a calculated one from the Alexandria database"}, "ground_state": {"method": "r²SCAN", "program": "dft", "energy_above_hull_meV_per_atom": 42, "magnetic_order": "antiferromagnetic"}, "notes_on_the_results": {"notes": ["With 2% less and more volume (steps of 0.02 in ln V), and the shape and atoms relaxed, in the same magnetic order, the pressure changes by +2.28 and −2.10 GPa, which is a bulk modulus of 110 GPa. Each 1% of volume changes a by 0.24%, b by 0.47% and c by 0.29%.", "The integral of the spin density's size, which is 1.45 μB per atom, changes by −2.31% when squeezed and by +2.18% when stretched, so d ln m/d ln V is 1.12."]}, "run_times": {"this_property": ["r²SCAN relaxation in a fixed cell, 6 runs (22 atoms, 240 k-points, spin-polarised): from 33 s (2 steps) to 1.9 min (3 steps) on 16 vCPUs, summing to 6.8 min."]}}